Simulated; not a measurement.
{"formula": "RbAg3S2", "space_group": "C2/m", "property": "large polarons", "method": {"name": "r²SCAN, by Fröhlich's model and Feynman's solution of it, from the band masses, the Born charges and the vibrations at Γ", "program": "dft", "known_error": "In our tests on six simple semiconductors and halides, the electrons' coupling lay within 20% of the value that follows from measurements in five (listed by Devreese, arXiv:cond-mat/0004497) and was half of it in CuCl (whose measured phonon we took from memory), and holes, edges of d or f bands and compounds of Pb, Bi or Po weren't tested."}, "notes": ["Masses are in electron masses, at the polar phonons' energy from each band edge, and α is the Fröhlich coupling. The model leaves out short-range forces, which can trap a carrier whatever its α.", "Here k is in the reciprocal vectors of the cell that is given.", "The remaining notes are on the crystal's structure and ground state.", "r²SCAN puts Cu's and Ag's filled d levels too high, so such a compound's gap is typically 0.6 to 1.1 eV too narrow, and can close."], "caution": "Some of these results are doubtful; see the notes after them.", "values": {"electron_frohlich_coupling": 1.04, "electron_polaron_binding_meV": 21, "electron_polaron_mass_m_e": 0.28, "hole_frohlich_coupling": 2.35, "hole_polaron_binding_meV": 46, "hole_polaron_mass_m_e": 1.7, "mean_longitudinal_polar_phonon_meV": 19}, "structure": {"cell": {"a": 16.073, "b": 4.298, "c": 8.858, "beta": 114.34}, "sites": [["Rb", "4i", 0.1329, 0, 0.0414], ["Ag", "4i", 0.0604, 0, 0.4054], ["Ag", "4i", 0.3111, 0, 0.5865], ["Ag", "4i", 0.4025, 0, 0.3493], ["S", "4i", 0.1967, 0, 0.704], ["S", "4i", 0.4805, 0, 0.773]], "relaxed_in": "r²SCAN", "starting_structure": "a calculated one from the Materials Project"}, "ground_state": {"method": "r²SCAN", "program": "dft", "energy_above_hull_meV_per_atom": 9, "magnetic_order": "none"}, "notes_on_the_results": {"notes": ["ε∞ is 6.50 and ε₀ is 13.1, and 1/ε∞ − 1/ε₀, as a mean over directions, is 0.0780. The longitudinal polar modes that screen most lie between 7 and 31 meV. One mean stands for them only roughly.", "Electrons, at Γ: the conductivity mass is 0.23, and α uses ⟨√m⟩² = 0.24. Summed over the polar modes, α is 1.04, and with a mean phonon of 20 meV the length √(ħ/2mω) is 28.8 Å. The polaron is bound by 20.5 meV, and its mass is 0.28.", "Holes, at the zone-boundary point k = (1, 0, −0.5): the conductivity mass is 0.80, and α uses ⟨√m⟩² = 1.2. Summed over the polar modes, α is 2.35, and with a mean phonon of 19 meV the length √(ħ/2mω) is 13.0 Å. The polaron is bound by 46.0 meV, and its mass is 1.7. With the band's anisotropy, the coupling is taken to add to the polaron's mass as α = 3.36 would in a round band. By direction and band, the masses run from about 0.33 to 6.3 or more, so one mass stands for them only roughly.", "With so narrow a calculated gap, ε∞ and a light band's mass can be far off, and the polarons' values with them.", "The remaining notes are on the crystal's structure and ground state.", "Another structure of this formula, one from OQMD in space group P-3m1, lies 6 meV per atom below the crystal."]}, "run_times": {"this_property": ["r²SCAN DFPT Γ-point phonons, permittivity and Born charges with their ground state (12 atoms, 144 k-points, 576-point k-mesh for the density and further k-points of its own for the field's response): 3.9 min on 16 vCPUs (AMD EPYC).", "r²SCAN single point with band energies, 2 runs (12 atoms, 96 k-points, bands at 105 k-points): 16 to 29 s each on 16 vCPUs (Intel Xeon).", "r²SCAN single point with band energies, 3 runs (12 atoms, 96 k-points): from 22 s (bands at 5 k-points) to 26 s (bands at 20 k-points) on 4 vCPUs (Intel Xeon), summing to 73 s.", "Together these used 80 vCPU-minutes."]}}